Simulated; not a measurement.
{"material": "TaPd₂ on GaAs(001)", "family": "metallic compounds on III–V and II–VI semiconductors", "design": {"semiconductor": "GaAs", "face": "(001)", "contact": "TaPd2"}, "name": "TaPd₂ on GaAs(001)", "semiconductor": "GaAs", "semiconductor_face": "(001)", "contact": "TaPd2", "contact_structure": "relaxed from COD 1523675", "contact_space_group": "Immm", "spin": "none, so any magnetic order is left out", "terminating_element": null, "segregated_element": null, "method": "Periodic cells of alternating semiconductor and contact, each with two interfaces and its own orientation of the contact, which takes the strain. The learned potential PET-MAD chose each cell's endings and arrangement. Our DFT code then relaxed all but the semiconductor's middle in r²SCAN (PAW, 480 eV). A barrier joins r²SCAN's Fermi level to the bulk's HSE06 band edges through the electrostatic potential in that middle, with spin–orbit coupling in the valence edge. It and the interface energy are means of the cell's two interfaces. The interface energy is against the bulk semiconductor and the strained contact, whose strain energy is the learned potential's, at the chemical potentials given, which are in the middle of any range that is left free, and against the pure element for any added atoms. That with no reservoir has each cell at the potentials that favour it least, of those that the two crystals allow. A relaxation has settled once its forces are under 0.12 eV/Å and the next step promises under 0.03 eV, or once they are under 0.35 eV/Å and two steps have gained under 0.03 eV.", "check_against_measurements": {"summary": "This method failed its comparison with measurements on such contacts. Against 47 published barriers of cleanly laid contacts on III–V crystals, nearly all pure metals and two on an antimony-covered face, it was 0.30 eV off (root mean square), and 0.19 eV too low on average. The difference between two contacts on one crystal was 0.22 eV off, which is worse than the 0.17 eV of predicting none, though the difference between two semiconductors under one metal did beat that. These compounds, the ordered alloys and interface energies are unchecked. So these values are this method's, and aren't known to be a real contact's.", "properties": {}}, "notes": ["arsenic's chemical potential is against its layers as r²SCAN relaxed them, which lie much further apart than in grey arsenic", "every interface is clean and at 0 K; the search lets the outer 3 to 4 Å of each crystal mix, which for a reactive metal can take up most or all of the contact, as that may be only 11 Å thick", "the search is short and can miss the lowest arrangement, and the barriers have no image lowering or band bending", "the k-mesh is shifted to leave out the zone's centre, so states at a band's very edge aren't sampled; a negative barrier means that the Fermi level lies in the band, and its size is rough", "VASP supplied the band edges' small steps from the k-mesh to the true extrema, and the spin–orbit shift"], "caution": "Some of these results are doubtful; see the notes after them.", "electron_barrier_eV": 0.59, "hole_barrier_eV": 0.64, "hse06_band_gap_eV": 1.23, "interface_energy_J_per_m2": 0.81, "interface_energy_with_no_reservoir_J_per_m2": 1.33, "values_are": "means over the cells", "cells_without_a_result": 0, "barrier_standard_error_eV": 0.09, "barrier_standard_error_is": "from these cells' scatter", "chemical_potentials_against_the_elements_eV": {"Ga": -0.45, "As": -0.45, "Ta": -0.7, "Pd": -0.35}, "cells": [{"contact_face": "(010)", "contact_strains_percent": [0.7, -1.6], "area_angstrom2": 48.2, "formula": "As27Ga24Pd28Ta14", "electron_barrier_eV": 0.35, "hole_barrier_eV": 0.87, "interface_energy_J_per_m2": 0.89, "k_mesh": [6, 4, 1], "largest_force_eV_per_angstrom": 0.036, "relaxation_settled": true, "thickest_mixed_layer_angstrom": 0.0, "contact_atoms": 42, "contact_atoms_over_3.6_angstrom_from_the_semiconductors": 28, "structure_from_the_learned_potential": {"lattice_angstrom": [[4.01, 4.01, 0.0], [-8.019, 4.01, 0.0], [1.999, -2.002, 37.707]], "species": ["Pd", "Pd", "Pd", "Ta", "Pd", "Ta", "Ta", "Ta", "Pd", "Pd", "Pd", "Pd", "As", "As", "As", "Ga", "Ga", "Ga", "As", "As", "As", "Ga", "Ga", "Ga", "As", "As", "As", "Ga", "Ga", "Ga", "As", "As", "As", "Ga", "Ga", "Ga", "As", "As", "As", "Ga", "Ga", "Ga", "As", "As", "As", "Ga", "Ga", "Ga", "As", "As", "As", "Ga", "Ga", "Ga", "As", "As", "As", "Ga", "Ga", "Ga", "As", "As", "As", "Pd", "Pd", "Pd", "Pd", "Ta", "Ta", "Ta", "Pd", "Ta", "Pd", "Pd", "Pd", "Ta", "Ta", "Pd", "Pd", "Pd", "Pd", "Ta", "Ta", "Pd", "Pd", "Pd", "Pd", "Ta", "Ta", "Pd", "Pd", "Pd", "Pd"], "cartesian_positions_angstrom": [[-3.993, 5.976, -15.016], [0.0, 2.024, -15.018], [-6.008, 4.01, -14.991], [-1.999, 3.997, -14.982], [2.015, 3.989, -14.991], [0.006, 6.003, -14.96], [-4.002, 8.007, -13.191], [-6.005, 6.001, -13.121], [-2.009, 6.024, -13.052], [-1.985, 1.974, -13.053], [0.021, 3.959, -12.982], [-4.011, 4.037, -12.979], [0.004, 6.001, -11.526], [0.069, 1.891, -11.348], [-4.068, 6.108, -11.346], [-2.03, 1.995, -9.971], [-1.969, 6.014, -9.968], [-6.012, 6.011, -9.816], [-2.003, 4.003, -8.566], [1.994, 4.038, -8.502], [-6.002, 3.972, -8.503], [-3.992, 4.003, -7.095], [-0.016, 4.012, -7.094], [-8.018, 4.008, -7.084], [-4.009, 6.009, -5.684], [0.0, 2.005, -5.684], [-4.01, 2.002, -5.682], [-2.005, 2.005, -4.253], [-2.005, 6.015, -4.253], [-6.015, 6.015, -4.253], [-2.005, 4.01, -2.835], [-6.015, 4.01, -2.835], [2.005, 4.01, -2.835], [0.0, 0.0, -1.418], [0.0, 4.01, -1.418], [-4.01, 4.01, -1.418], [0.0, 2.005, 0.0], [0.0, 6.015, 0.0], [-4.01, 6.015, 0.0], [-2.005, 6.015, 1.418], [2.005, 2.005, 1.418], [-2.005, 2.005, 1.418], [-6.015, 4.01, 2.835], [2.005, 4.01, 2.835], [-2.005, 4.01, 2.835], [0.0, 4.01, 4.253], [-4.01, 4.01, 4.253], [0.0, 0.0, 4.253], [0.001, 6.014, 5.682], [-4.013, 6.015, 5.683], [-0.001, 2.004, 5.682], [-2.006, 6.017, 7.085], [2.0, 2.022, 7.094], [-2.003, 1.992, 7.093], [-6.045, 4.023, 8.503], [-1.975, 3.999, 8.503], [2.003, 4.011, 8.563], [-4.01, 4.013, 9.822], [0.004, 0.033, 9.963], [-0.007, 3.978, 9.965], [-4.112, 2.065, 11.347], [-3.908, 5.958, 11.349], [0.001, 2.004, 11.524], [-5.978, 6.002, 12.983], [-2.043, 2.018, 12.984], [-0.018, 4.022, 13.052], [-8.002, 4.0, 13.057], [-4.008, 4.009, 13.116], [-2.006, 6.014, 13.186], [-0.001, 2.003, 14.963], [-6.002, 4.008, 14.991], [2.002, 4.009, 14.982], [-2.016, 4.011, 14.993], [-4.038, 6.023, 15.017], [-3.982, 1.996, 15.017], [-4.011, 4.007, 16.935], [-2.006, 6.012, 16.933], [0.012, 3.992, 16.922], [-1.982, 1.99, 16.93], [1.983, 2.017, 16.93], [-0.011, 0.016, 16.921], [-0.0, 2.0, 18.861], [2.005, 4.004, 18.845], [-4.0, 6.006, 18.851], [-6.007, 3.999, 18.856], [-2.01, 4.014, 18.857], [-4.017, 2.007, 18.852], [-4.009, 4.003, 20.771], [-2.005, 6.008, 20.773], [0.019, 3.994, 20.787], [-1.989, 1.978, 20.778], [1.992, 2.021, 20.779], [-0.016, 0.005, 20.788]]}, "structure_relaxed_in_r2scan": {"lattice_angstrom": [[4.01, 4.01, 0.0], [-8.019, 4.01, 0.0], [2.0, -1.997, 37.717]], "species": ["Pd", "Pd", "Pd", "Ta", "Pd", "Ta", "Ta", "Ta", "Pd", "Pd", "Pd", "Pd", "As", "As", "As", "Ga", "Ga", "Ga", "As", "As", "As", "Ga", "Ga", "Ga", "As", "As", "As", "Ga", "Ga", "Ga", "As", "As", "As", "Ga", "Ga", "Ga", "As", "As", "As", "Ga", "Ga", "Ga", "As", "As", "As", "Ga", "Ga", "Ga", "As", "As", "As", "Ga", "Ga", "Ga", "As", "As", "As", "Ga", "Ga", "Ga", "As", "As", "As", "Pd", "Pd", "Pd", "Pd", "Ta", "Ta", "Ta", "Pd", "Ta", "Pd", "Pd", "Pd", "Ta", "Ta", "Pd", "Pd", "Pd", "Pd", "Ta", "Ta", "Pd", "Pd", "Pd", "Pd", "Ta", "Ta", "Pd", "Pd", "Pd", "Pd"], "cartesian_positions_angstrom": [[-3.999, 5.988, -15.012], [0.0, 2.014, -15.012], [-6.007, 4.023, -14.991], [-2.0, 4.001, -14.985], [2.009, 3.98, -14.991], [0.005, 6.006, -14.964], [-4.005, 8.01, -13.18], [-6.01, 6.006, -13.129], [-2.009, 6.01, -13.073], [-1.991, 1.992, -13.074], [0.03, 3.942, -12.962], [-4.028, 4.06, -12.963], [0.004, 6.007, -11.511], [0.048, 1.898, -11.323], [-4.05, 6.105, -11.322], [-2.054, 1.991, -9.962], [-1.948, 6.02, -9.961], [-6.011, 6.011, -9.823], [-2.003, 4.006, -8.544], [1.998, 4.033, -8.489], [-6.005, 3.98, -8.489], [-3.992, 4.003, -7.093], [-0.016, 4.012, -7.093], [-8.018, 4.007, -7.082], [-4.009, 6.008, -5.672], [0.0, 2.008, -5.672], [-4.009, 2.003, -5.668], [-2.005, 2.005, -4.253], [-2.005, 6.015, -4.253], [-6.015, 6.015, -4.253], [-2.005, 4.01, -2.835], [-6.015, 4.01, -2.835], [2.005, 4.01, -2.835], [0.0, 0.0, -1.418], [0.0, 4.01, -1.418], [-4.01, 4.01, -1.418], [0.0, 2.005, 0.0], [0.0, 6.015, 0.0], [-4.01, 6.015, 0.0], [-2.005, 6.015, 1.418], [2.005, 2.005, 1.418], [-2.005, 2.005, 1.418], [-6.015, 4.01, 2.835], [2.005, 4.01, 2.835], [-2.005, 4.01, 2.835], [0.0, 4.01, 4.253], [-4.01, 4.01, 4.253], [0.0, 0.0, 4.253], [0.004, 6.014, 5.671], [-4.015, 6.015, 5.671], [-0.0, 2.005, 5.668], [-2.005, 6.016, 7.082], [2.001, 2.022, 7.091], [-2.002, 1.989, 7.091], [-6.04, 4.02, 8.487], [-1.98, 4.002, 8.487], [2.004, 4.011, 8.541], [-4.01, 4.011, 9.825], [0.01, 0.054, 9.956], [-0.011, 3.958, 9.958], [-4.11, 2.046, 11.318], [-3.91, 5.976, 11.319], [0.0, 2.005, 11.514], [-5.956, 5.985, 12.96], [-2.063, 2.035, 12.96], [-0.004, 4.024, 13.074], [-8.016, 3.996, 13.077], [-4.009, 4.011, 13.126], [-2.005, 6.015, 13.171], [-0.0, 2.005, 14.963], [-5.993, 4.008, 14.99], [2.005, 4.01, 14.975], [-2.025, 4.011, 14.99], [-4.03, 6.017, 15.011], [-3.988, 2.002, 15.01], [-4.01, 4.009, 16.937], [-2.004, 6.014, 16.938], [0.011, 3.995, 16.919], [-1.984, 1.988, 16.927], [1.984, 2.021, 16.927], [-0.011, 0.014, 16.92], [-0.0, 2.005, 18.872], [2.006, 4.009, 18.844], [-4.005, 6.006, 18.856], [-6.007, 4.001, 18.857], [-2.013, 4.017, 18.857], [-4.014, 2.012, 18.856], [-4.009, 4.009, 20.788], [-2.005, 6.014, 20.77], [0.015, 4.0, 20.795], [-1.986, 1.985, 20.786], [1.987, 2.023, 20.787], [-0.014, 0.008, 20.795]]}}, {"contact_face": "(011)", "contact_strains_percent": [3.7, -3.3], "area_angstrom2": 80.4, "formula": "As41Ga45Pd50Ta18", "electron_barrier_eV": 0.77, "hole_barrier_eV": 0.46, "interface_energy_J_per_m2": 0.73, "rough_electron_barriers_at_the_semiconductors_upper_and_lower_faces_from_the_field_in_its_middle_eV": [0.87, 0.66], "depth_of_the_deepest_atom_whose_bonding_differs_from_the_bulks_angstrom": 4.1, "k_mesh": [4, 4, 1], "largest_force_eV_per_angstrom": 0.051, "relaxation_settled": true, "thickest_mixed_layer_angstrom": 2.3, "contact_atoms": 68, "contact_atoms_over_3.6_angstrom_from_the_semiconductors": 32, "structure_from_the_learned_potential": {"lattice_angstrom": [[4.01, 8.019, 0.0], [-8.019, 4.01, 0.0], [-0.049, 2.749, 36.653]], "species": ["Ta", "Ta", "Ta", "Ta", "Ta", "Ta", "Pd", "Pd", "Pd", "Pd", "Pd", "Pd", "Pd", "Pd", "Pd", "Pd", "Pd", "Ga", "Ga", "Ga", "Ga", "Ga", "Pd", "As", "As", "As", "As", "As", "Pd", "Ga", "Ga", "Ga", "Ga", "Ga", "As", "As", "As", "As", "As", "Ga", "Ga", "Ga", "Ga", "Ga", "As", "As", "As", "As", "As", "Ga", "Ga", "Ga", "Ga", "Ga", "As", "As", "As", "As", "As", "Ga", "Ga", "Ga", "Ga", "Ga", "As", "As", "As", "As", "As", "Ga", "Ga", "Ga", "Ga", "Ga", "As", "As", "As", "As", "As", "Ga", "Ga", "Ga", "Ga", "Ga", "As", "As", "As", "As", "As", "Ga", "Ga", "Ga", "Ga", "Ga", "As", "Pd", "As", "As", "As", "As", "Ga", "Ga", "Ga", "Ga", "As", "Ga", "Pd", "Pd", "Pd", "Pd", "Pd", "Pd", "Pd", "Pd", "Pd", "Pd", "Pd", "Pd", "Ta", "Ta", "Ta", "Ta", "Ta", "Ta", "Pd", "Pd", "Pd", "Pd", "Pd", "Pd", "Pd", "Pd", "Pd", "Pd", "Pd", "Pd", "Ta", "Ta", "Ta", "Ta", "Ta", "Ta", "Pd", "Pd", "Pd", "Pd", "Pd", "Pd", "Pd", "Pd", "Pd", "Pd", "Pd", "Pd"], "cartesian_positions_angstrom": [[-1.908, 10.721, -13.418], [-4.614, 5.344, -13.355], [-3.26, 8.038, -13.332], [-1.251, 2.007, -13.325], [0.077, 4.721, -13.281], [1.451, 7.363, -13.286], [-2.389, 4.246, -12.266], [-5.751, 7.53, -12.225], [-7.083, 4.899, -12.198], [-1.045, 7.047, -12.178], [0.182, 9.559, -12.216], [-4.231, 10.309, -12.153], [-4.817, 3.849, -10.976], [-3.528, 6.41, -10.974], [2.45, 8.444, -10.994], [-0.18, 3.111, -10.971], [1.245, 5.821, -10.89], [-2.018, 9.694, -10.719], [-4.509, 8.692, -10.348], [-2.645, 2.611, -10.302], [-1.193, 5.454, -10.288], [-6.036, 5.947, -10.053], [-0.184, 8.107, -9.648], [-2.525, 7.788, -8.986], [-5.918, 3.824, -8.665], [2.12, 7.37, -8.76], [1.872, 3.954, -8.568], [-2.03, 4.213, -8.328], [-1.36, 1.777, -8.344], [-7.914, 3.935, -7.245], [0.218, 8.024, -7.192], [-4.126, 8.02, -7.078], [-4.128, 4.055, -7.044], [-0.008, 4.008, -6.979], [-3.996, 1.989, -5.714], [-4.029, 6.036, -5.641], [-4.003, 10.035, -5.703], [-0.0, 1.935, -5.695], [-0.002, 6.07, -5.675], [2.005, 6.015, -4.253], [-2.005, 2.005, -4.253], [-2.005, 6.015, -4.253], [-2.005, 10.024, -4.253], [-6.015, 6.015, -4.253], [2.005, 8.019, -2.835], [-2.005, 4.01, -2.835], [-2.005, 8.019, -2.835], [-6.015, 4.01, -2.835], [2.005, 4.01, -2.835], [-4.01, 8.019, -1.418], [4.01, 8.019, -1.418], [0.0, 4.01, -1.418], [0.0, 8.019, -1.418], [-4.01, 4.01, -1.418], [-4.01, 10.024, 0.0], [0.0, 2.005, 0.0], [0.0, 6.015, 0.0], [-4.01, 2.005, 0.0], [-4.01, 6.015, 0.0], [-2.005, 6.015, 1.418], [-2.005, 10.024, 1.418], [-6.015, 6.015, 1.418], [2.005, 6.015, 1.418], [-2.005, 2.005, 1.418], [-2.005, 8.019, 2.835], [-6.015, 4.01, 2.835], [2.005, 4.01, 2.835], [2.005, 8.019, 2.835], [-2.005, 4.01, 2.835], [0.0, 4.01, 4.253], [0.0, 8.019, 4.253], [-4.01, 4.01, 4.253], [-4.01, 8.019, 4.253], [0.0, 0.0, 4.253], [0.026, 6.004, 5.656], [-4.015, 2.018, 5.683], [-4.015, 6.01, 5.644], [-4.006, 10.028, 5.694], [-0.026, 2.004, 5.679], [-1.998, 5.978, 7.024], [-6.014, 6.015, 7.058], [-2.028, 2.048, 7.128], [2.006, 6.023, 7.123], [-1.999, 10.025, 7.134], [-1.96, 7.936, 8.455], [-6.03, 7.982, 8.494], [1.937, 8.062, 8.54], [-6.04, 4.054, 8.548], [-2.04, 4.061, 8.563], [-3.975, 7.921, 9.818], [-0.07, 0.168, 9.931], [0.002, 4.04, 9.964], [-4.075, 4.109, 10.031], [-0.048, 7.888, 10.047], [-3.647, 10.027, 11.056], [-3.022, 2.215, 11.365], [0.691, 5.915, 11.381], [-0.478, 2.123, 11.418], [-3.906, 6.108, 11.468], [-1.298, 9.466, 11.695], [-5.488, 6.858, 13.171], [-0.816, 6.174, 13.233], [-2.074, 3.471, 13.305], [-4.109, 9.492, 13.367], [-6.704, 4.138, 13.425], [0.731, 8.792, 13.449], [-3.122, 5.68, 13.904], [0.218, 2.325, 13.923], [1.529, 5.029, 13.918], [-1.763, 8.382, 13.984], [-4.489, 3.0, 14.033], [2.906, 7.713, 14.159], [-4.235, 7.87, 15.258], [-0.891, 4.566, 15.268], [-5.55, 5.291, 15.288], [0.417, 7.172, 15.312], [-2.907, 10.567, 15.347], [-2.217, 1.97, 15.383], [1.297, 3.479, 16.362], [-2.051, 6.794, 16.384], [-3.372, 4.184, 16.397], [2.639, 6.094, 16.396], [-0.697, 9.453, 16.407], [-0.008, 0.842, 16.444], [-4.466, 6.378, 17.581], [-1.1, 3.062, 17.61], [-5.769, 3.689, 17.564], [1.569, 8.32, 17.56], [-3.121, 8.988, 17.569], [0.209, 5.671, 17.584], [-2.253, 5.271, 18.74], [-6.918, 5.918, 18.719], [-3.568, 2.55, 18.691], [-4.233, 11.238, 18.687], [-0.896, 7.911, 18.712], [-5.585, 8.601, 18.723], [0.0, 4.131, 19.88], [-4.67, 4.772, 19.85], [-1.327, 1.425, 19.856], [-1.989, 10.122, 19.843], [1.35, 6.796, 19.881], [-3.333, 7.476, 19.892], [-5.767, 7.009, 20.996], [-2.421, 3.642, 21.013], [-7.113, 4.31, 20.999], [0.259, 9.004, 21.027], [-4.428, 9.706, 21.037], [-1.085, 6.366, 21.042], [-3.549, 5.869, 22.137], [-0.213, 2.54, 22.163], [-4.884, 3.206, 22.137], [2.472, 7.922, 22.22], [-2.204, 8.611, 22.182], [1.108, 5.225, 22.162]]}, "structure_relaxed_in_r2scan": {"lattice_angstrom": [[4.01, 8.019, 0.0], [-8.019, 4.01, 0.0], [-0.044, 2.776, 36.654]], "species": ["Ta", "Ta", "Ta", "Ta", "Ta", "Ta", "Pd", "Pd", "Pd", "Pd", "Pd", "Pd", "Pd", "Pd", "Pd", "Pd", "Pd", "Ga", "Ga", "Ga", "Ga", "Ga", "Pd", "As", "As", "As", "As", "As", "Pd", "Ga", "Ga", "Ga", "Ga", "Ga", "As", "As", "As", "As", "As", "Ga", "Ga", "Ga", "Ga", "Ga", "As", "As", "As", "As", "As", "Ga", "Ga", "Ga", "Ga", "Ga", "As", "As", "As", "As", "As", "Ga", "Ga", "Ga", "Ga", "Ga", "As", "As", "As", "As", "As", "Ga", "Ga", "Ga", "Ga", "Ga", "As", "As", "As", "As", "As", "Ga", "Ga", "Ga", "Ga", "Ga", "As", "As", "As", "As", "As", "Ga", "Ga", "Ga", "Ga", "Ga", "As", "Pd", "As", "As", "As", "As", "Ga", "Ga", "Ga", "Ga", "As", "Ga", "Pd", "Pd", "Pd", "Pd", "Pd", "Pd", "Pd", "Pd", "Pd", "Pd", "Pd", "Pd", "Ta", "Ta", "Ta", "Ta", "Ta", "Ta", "Pd", "Pd", "Pd", "Pd", "Pd", "Pd", "Pd", "Pd", "Pd", "Pd", "Pd", "Pd", "Ta", "Ta", "Ta", "Ta", "Ta", "Ta", "Pd", "Pd", "Pd", "Pd", "Pd", "Pd", "Pd", "Pd", "Pd", "Pd", "Pd", "Pd"], "cartesian_positions_angstrom": [[-1.906, 10.707, -13.397], [-4.625, 5.349, -13.33], [-3.289, 8.011, -13.31], [-1.26, 1.989, -13.31], [0.05, 4.705, -13.266], [1.422, 7.355, -13.264], [-2.404, 4.218, -12.278], [-5.762, 7.516, -12.234], [-7.081, 4.881, -12.22], [-1.066, 7.019, -12.188], [0.185, 9.553, -12.234], [-4.201, 10.281, -12.134], [-4.832, 3.823, -10.958], [-3.54, 6.396, -10.978], [2.438, 8.42, -11.008], [-0.194, 3.077, -10.994], [1.223, 5.816, -10.927], [-2.039, 9.702, -10.663], [-4.544, 8.654, -10.333], [-2.65, 2.577, -10.29], [-1.222, 5.416, -10.303], [-6.074, 5.935, -10.055], [-0.179, 8.126, -9.673], [-2.515, 7.799, -8.982], [-5.906, 3.814, -8.63], [2.124, 7.349, -8.743], [1.905, 3.901, -8.513], [-2.037, 4.193, -8.327], [-1.342, 1.775, -8.326], [-7.915, 3.969, -7.242], [0.207, 8.06, -7.215], [-4.109, 8.016, -7.053], [-4.111, 4.067, -7.032], [-0.009, 4.036, -6.985], [-4.002, 1.998, -5.7], [-4.022, 6.042, -5.622], [-3.999, 10.053, -5.698], [-0.003, 1.962, -5.687], [-0.002, 6.098, -5.685], [2.005, 6.015, -4.253], [-2.005, 2.005, -4.253], [-2.005, 6.015, -4.253], [-2.005, 10.024, -4.253], [-6.015, 6.015, -4.253], [2.005, 8.019, -2.835], [-2.005, 4.01, -2.835], [-2.005, 8.019, -2.835], [-6.015, 4.01, -2.835], [2.005, 4.01, -2.835], [-4.01, 8.019, -1.418], [4.01, 8.019, -1.418], [0.0, 4.01, -1.418], [0.0, 8.019, -1.418], [-4.01, 4.01, -1.418], [-4.01, 10.024, 0.0], [0.0, 2.005, 0.0], [0.0, 6.015, 0.0], [-4.01, 2.005, 0.0], [-4.01, 6.015, 0.0], [-2.005, 6.015, 1.418], [-2.005, 10.024, 1.418], [-6.015, 6.015, 1.418], [2.005, 6.015, 1.418], [-2.005, 2.005, 1.418], [-2.005, 8.019, 2.835], [-6.015, 4.01, 2.835], [2.005, 4.01, 2.835], [2.005, 8.019, 2.835], [-2.005, 4.01, 2.835], [0.0, 4.01, 4.253], [0.0, 8.019, 4.253], [-4.01, 4.01, 4.253], [-4.01, 8.019, 4.253], [0.0, 0.0, 4.253], [0.013, 6.003, 5.657], [-4.021, 2.017, 5.679], [-4.021, 6.009, 5.645], [-4.01, 10.024, 5.689], [-0.029, 2.007, 5.678], [-2.013, 5.969, 7.035], [-6.02, 6.014, 7.058], [-2.034, 2.047, 7.125], [1.998, 6.021, 7.111], [-2.005, 10.017, 7.125], [-1.96, 7.933, 8.45], [-6.042, 7.987, 8.487], [1.927, 8.052, 8.521], [-6.058, 4.043, 8.533], [-2.063, 4.05, 8.571], [-3.983, 7.913, 9.809], [-0.084, 0.159, 9.925], [-0.006, 4.049, 9.965], [-4.13, 4.104, 10.05], [-0.046, 7.92, 10.046], [-3.672, 10.009, 11.04], [-2.995, 2.235, 11.336], [0.68, 5.934, 11.359], [-0.479, 2.123, 11.404], [-3.965, 6.105, 11.457], [-1.294, 9.553, 11.664], [-5.469, 6.868, 13.217], [-0.795, 6.165, 13.25], [-2.044, 3.482, 13.302], [-4.09, 9.478, 13.373], [-6.696, 4.151, 13.419], [0.749, 8.787, 13.446], [-3.11, 5.681, 13.892], [0.21, 2.326, 13.938], [1.546, 5.036, 13.936], [-1.744, 8.391, 13.976], [-4.456, 2.987, 14.027], [2.921, 7.713, 14.128], [-4.212, 7.873, 15.272], [-0.866, 4.559, 15.271], [-5.538, 5.284, 15.289], [0.427, 7.187, 15.316], [-2.904, 10.574, 15.345], [-2.222, 1.957, 15.39], [1.333, 3.465, 16.341], [-2.017, 6.793, 16.353], [-3.342, 4.167, 16.37], [2.651, 6.102, 16.388], [-0.698, 9.462, 16.395], [-0.014, 0.833, 16.431], [-4.439, 6.355, 17.573], [-1.084, 3.048, 17.603], [-5.765, 3.697, 17.562], [1.57, 8.327, 17.567], [-3.11, 8.999, 17.571], [0.226, 5.656, 17.568], [-2.241, 5.266, 18.735], [-6.911, 5.921, 18.72], [-3.564, 2.563, 18.7], [-4.229, 11.245, 18.69], [-0.9, 7.9, 18.71], [-5.575, 8.592, 18.717], [0.006, 4.132, 19.874], [-4.663, 4.782, 19.852], [-1.32, 1.433, 19.854], [-1.978, 10.12, 19.84], [1.364, 6.794, 19.878], [-3.323, 7.471, 19.88], [-5.767, 7.012, 21.0], [-2.419, 3.64, 21.018], [-7.105, 4.312, 20.995], [0.272, 9.0, 21.016], [-4.416, 9.706, 21.018], [-1.083, 6.364, 21.033], [-3.553, 5.889, 22.125], [-0.212, 2.534, 22.163], [-4.894, 3.212, 22.131], [2.472, 7.926, 22.224], [-2.211, 8.609, 22.178], [1.108, 5.241, 22.153]]}}, {"contact_face": "(001)", "contact_strains_percent": [-1.3, -1.6], "area_angstrom2": 64.3, "formula": "As31Ga32Pd49Ta18", "electron_barrier_eV": 0.67, "hole_barrier_eV": 0.55, "interface_energy_J_per_m2": 0.82, "depth_of_the_deepest_atom_whose_bonding_differs_from_the_bulks_angstrom": 4.2, "k_mesh": [6, 2, 1], "largest_force_eV_per_angstrom": 0.053, "relaxation_settled": true, "thickest_mixed_layer_angstrom": 0.4, "contact_atoms": 67, "contact_atoms_over_3.6_angstrom_from_the_semiconductors": 45, "structure_from_the_learned_potential": {"lattice_angstrom": [[4.01, 4.01, 0.0], [-8.019, 8.019, 0.0], [-0.21, -1.579, 37.885]], "species": ["Ta", "Ta", "Ta", "Ta", "Ta", "Ta", "Pd", "Pd", "Pd", "Pd", "Pd", "Pd", "Pd", "Pd", "Pd", "Pd", "Pd", "Pd", "Ga", "Ga", "Ga", "Pd", "Ga", "As", "As", "As", "As", "Ga", "Ga", "Ga", "Ga", "As", "As", "As", "As", "Ga", "Ga", "Ga", "Ga", "As", "As", "As", "As", "Ga", "Ga", "Ga", "Ga", "As", "As", "As", "As", "Ga", "Ga", "Ga", "Ga", "As", "As", "As", "As", "Ga", "Ga", "Ga", "Ga", "As", "As", "As", "As", "Ga", "Ga", "Ga", "Ga", "As", "As", "As", "As", "Ga", "Ga", "Ga", "Ga", "As", "As", "As", "Pd", "Pd", "Pd", "Pd", "Pd", "Pd", "Pd", "Pd", "Pd", "Pd", "Pd", "Pd", "Ta", "Ta", "Ta", "Ta", "Ta", "Ta", "Pd", "Pd", "Pd", "Pd", "Pd", "Pd", "Pd", "Pd", "Pd", "Pd", "Pd", "Pd", "Ta", "Ta", "Ta", "Ta", "Ta", "Ta", "Pd", "Pd", "Pd", "Pd", "Pd", "Pd", "Pd", "Pd", "Pd", "Pd", "Pd", "Pd"], "cartesian_positions_angstrom": [[-2.63, 4.639, -14.224], [2.041, 3.977, -14.219], [-5.301, 7.304, -14.223], [-3.289, 9.314, -14.228], [-0.623, 6.647, -14.205], [0.04, 1.969, -14.198], [-2.947, 6.97, -12.869], [-5.637, 9.648, -12.861], [-2.296, 2.316, -12.857], [-0.304, 4.313, -12.858], [-3.63, 11.649, -12.836], [-4.948, 4.972, -12.829], [1.969, 3.995, -11.382], [-3.301, 9.278, -11.375], [0.033, 1.98, -11.37], [-5.29, 7.357, -11.337], [-0.596, 6.624, -11.347], [-2.588, 4.595, -11.272], [-2.997, 6.824, -10.345], [-5.611, 9.796, -10.226], [1.719, 6.212, -10.166], [-3.792, 11.617, -9.892], [-5.871, 5.964, -9.449], [-2.048, 4.203, -8.726], [1.921, 4.086, -8.699], [-1.939, 7.862, -8.382], [-5.891, 8.205, -8.326], [-0.083, 3.979, -7.218], [3.908, 4.065, -7.158], [-3.836, 3.913, -7.09], [-3.883, 8.014, -6.911], [-0.021, 2.026, -5.714], [0.019, 5.943, -5.69], [-4.008, 5.939, -5.656], [-4.011, 10.093, -5.67], [-6.015, 6.015, -4.253], [2.005, 2.005, -4.253], [2.005, 6.015, -4.253], [-2.005, 6.015, -4.253], [-6.015, 8.019, -2.835], [2.005, 4.01, -2.835], [-2.005, 4.01, -2.835], [-2.005, 8.019, -2.835], [-4.01, 4.01, -1.418], [-4.01, 8.019, -1.418], [4.01, 4.01, -1.418], [0.0, 4.01, -1.418], [-4.01, 6.015, 0.0], [-4.01, 10.024, 0.0], [0.0, 2.005, 0.0], [0.0, 6.015, 0.0], [2.005, 6.015, 1.418], [-2.005, 6.015, 1.418], [-6.015, 6.015, 1.418], [2.005, 2.005, 1.418], [-2.005, 4.01, 2.835], [-2.005, 8.019, 2.835], [-6.015, 8.019, 2.835], [2.005, 4.01, 2.835], [4.01, 4.01, 4.253], [0.0, 4.01, 4.253], [0.0, 8.019, 4.253], [-4.01, 8.019, 4.253], [-0.023, 2.014, 5.702], [-0.036, 5.971, 5.608], [-3.978, 6.058, 5.66], [-3.967, 10.017, 5.764], [-2.092, 2.074, 7.05], [-1.983, 5.934, 7.095], [1.982, 2.026, 7.142], [-1.884, 9.972, 7.183], [-1.15, 7.894, 8.474], [-2.643, 3.999, 8.49], [1.746, 4.112, 8.525], [-5.857, 8.029, 8.566], [3.934, 3.98, 9.488], [-1.165, 7.434, 10.985], [1.414, 4.712, 11.024], [-5.73, 8.103, 11.094], [-0.505, 2.716, 11.133], [-3.163, 5.437, 11.158], [-3.833, 10.02, 11.144], [-0.156, 0.385, 12.05], [-2.852, 3.042, 12.102], [-5.513, 5.763, 12.122], [-0.852, 5.091, 12.125], [1.835, 2.391, 12.161], [-3.466, 7.734, 12.183], [1.511, 4.73, 13.708], [-0.498, 2.716, 13.7], [-1.155, 7.412, 13.716], [-3.18, 5.406, 13.723], [-5.853, 8.077, 13.738], [-3.845, 10.1, 13.728], [-0.835, 5.066, 15.094], [-2.836, 3.062, 15.094], [-5.512, 5.733, 15.11], [1.836, 2.398, 15.108], [-3.504, 7.739, 15.114], [-0.171, 0.392, 15.127], [1.501, 4.739, 16.522], [-3.84, 10.08, 16.521], [-1.164, 7.404, 16.52], [-0.501, 2.735, 16.512], [-5.844, 8.076, 16.531], [-3.169, 5.4, 16.518], [1.84, 2.398, 17.962], [-3.503, 7.74, 17.967], [-0.833, 5.069, 17.964], [-0.166, 0.394, 17.965], [-5.508, 5.735, 17.966], [-2.836, 3.065, 17.962], [-5.846, 8.074, 19.383], [-3.172, 5.4, 19.384], [-0.5, 2.728, 19.377], [-3.841, 10.079, 19.38], [-1.168, 7.405, 19.379], [1.505, 4.732, 19.38], [1.84, 2.395, 20.788], [-3.507, 7.743, 20.794], [-0.831, 5.067, 20.793], [-0.166, 0.391, 20.793], [-5.512, 5.737, 20.794], [-2.836, 3.061, 20.789], [-5.846, 8.078, 22.24], [-3.169, 5.4, 22.234], [-0.498, 2.729, 22.229], [-3.842, 10.083, 22.239], [-1.163, 7.404, 22.232], [1.507, 4.734, 22.24]]}, "structure_relaxed_in_r2scan": {"lattice_angstrom": [[4.01, 4.01, 0.0], [-8.019, 8.019, 0.0], [-0.213, -1.554, 37.853]], "species": ["Ta", "Ta", "Ta", "Ta", "Ta", "Ta", "Pd", "Pd", "Pd", "Pd", "Pd", "Pd", "Pd", "Pd", "Pd", "Pd", "Pd", "Pd", "Ga", "Ga", "Ga", "Pd", "Ga", "As", "As", "As", "As", "Ga", "Ga", "Ga", "Ga", "As", "As", "As", "As", "Ga", "Ga", "Ga", "Ga", "As", "As", "As", "As", "Ga", "Ga", "Ga", "Ga", "As", "As", "As", "As", "Ga", "Ga", "Ga", "Ga", "As", "As", "As", "As", "Ga", "Ga", "Ga", "Ga", "As", "As", "As", "As", "Ga", "Ga", "Ga", "Ga", "As", "As", "As", "As", "Ga", "Ga", "Ga", "Ga", "As", "As", "As", "Pd", "Pd", "Pd", "Pd", "Pd", "Pd", "Pd", "Pd", "Pd", "Pd", "Pd", "Pd", "Ta", "Ta", "Ta", "Ta", "Ta", "Ta", "Pd", "Pd", "Pd", "Pd", "Pd", "Pd", "Pd", "Pd", "Pd", "Pd", "Pd", "Pd", "Ta", "Ta", "Ta", "Ta", "Ta", "Ta", "Pd", "Pd", "Pd", "Pd", "Pd", "Pd", "Pd", "Pd", "Pd", "Pd", "Pd", "Pd"], "cartesian_positions_angstrom": [[-2.628, 4.61, -14.197], [2.04, 3.962, -14.19], [-5.297, 7.281, -14.192], [-3.287, 9.298, -14.182], [-0.615, 6.618, -14.161], [0.051, 1.944, -14.158], [-2.943, 6.93, -12.853], [-5.633, 9.636, -12.833], [-2.294, 2.29, -12.837], [-0.318, 4.291, -12.838], [-3.623, 11.627, -12.813], [-4.943, 4.957, -12.801], [1.948, 3.984, -11.385], [-3.292, 9.239, -11.356], [0.036, 1.957, -11.351], [-5.275, 7.337, -11.335], [-0.58, 6.59, -11.342], [-2.595, 4.575, -11.274], [-2.935, 6.81, -10.356], [-5.626, 9.79, -10.249], [1.756, 6.229, -10.18], [-3.791, 11.596, -9.914], [-5.859, 5.988, -9.437], [-2.057, 4.222, -8.72], [1.931, 4.133, -8.689], [-1.969, 7.888, -8.364], [-5.907, 8.25, -8.312], [-0.08, 3.991, -7.238], [3.902, 4.09, -7.155], [-3.841, 3.908, -7.101], [-3.899, 8.025, -6.902], [-0.018, 2.049, -5.696], [0.011, 5.944, -5.682], [-4.012, 5.939, -5.656], [-4.012, 10.107, -5.663], [-6.015, 6.015, -4.253], [2.005, 2.005, -4.253], [2.005, 6.015, -4.253], [-2.005, 6.015, -4.253], [-6.015, 8.019, -2.835], [2.005, 4.01, -2.835], [-2.005, 4.01, -2.835], [-2.005, 8.019, -2.835], [-4.01, 4.01, -1.418], [-4.01, 8.019, -1.418], [4.01, 4.01, -1.418], [0.0, 4.01, -1.418], [-4.01, 6.015, 0.0], [-4.01, 10.024, 0.0], [0.0, 2.005, 0.0], [0.0, 6.015, 0.0], [2.005, 6.015, 1.418], [-2.005, 6.015, 1.418], [-6.015, 6.015, 1.418], [2.005, 2.005, 1.418], [-2.005, 4.01, 2.835], [-2.005, 8.019, 2.835], [-6.015, 8.019, 2.835], [2.005, 4.01, 2.835], [4.01, 4.01, 4.253], [0.0, 4.01, 4.253], [0.0, 8.019, 4.253], [-4.01, 8.019, 4.253], [-0.013, 2.013, 5.7], [-0.036, 5.973, 5.605], [-3.979, 6.056, 5.666], [-3.966, 10.022, 5.765], [-2.088, 2.1, 7.04], [-1.983, 5.932, 7.107], [1.988, 2.045, 7.161], [-1.89, 9.964, 7.198], [-1.144, 7.89, 8.49], [-2.642, 3.997, 8.504], [1.768, 4.141, 8.528], [-5.855, 8.038, 8.578], [3.946, 4.04, 9.482], [-1.17, 7.425, 10.994], [1.398, 4.675, 11.028], [-5.713, 8.119, 11.095], [-0.493, 2.664, 11.048], [-3.183, 5.458, 11.118], [-3.869, 10.03, 11.084], [-0.163, 0.38, 12.064], [-2.843, 3.028, 12.052], [-5.517, 5.764, 12.102], [-0.861, 5.084, 12.092], [1.826, 2.391, 12.168], [-3.452, 7.74, 12.196], [1.487, 4.747, 13.659], [-0.512, 2.714, 13.66], [-1.128, 7.398, 13.667], [-3.174, 5.392, 13.68], [-5.846, 8.07, 13.694], [-3.841, 10.103, 13.676], [-0.83, 5.063, 15.081], [-2.833, 3.064, 15.088], [-5.509, 5.727, 15.088], [1.836, 2.401, 15.077], [-3.501, 7.742, 15.08], [-0.173, 0.395, 15.094], [1.502, 4.739, 16.5], [-3.84, 10.081, 16.487], [-1.16, 7.401, 16.496], [-0.5, 2.732, 16.492], [-5.844, 8.073, 16.506], [-3.172, 5.401, 16.492], [1.84, 2.397, 17.941], [-3.504, 7.741, 17.947], [-0.836, 5.067, 17.949], [-0.166, 0.39, 17.948], [-5.507, 5.729, 17.946], [-2.836, 3.066, 17.949], [-5.843, 8.072, 19.365], [-3.173, 5.405, 19.378], [-0.498, 2.728, 19.372], [-3.841, 10.081, 19.372], [-1.167, 7.405, 19.375], [1.507, 4.732, 19.37], [1.843, 2.396, 20.772], [-3.508, 7.743, 20.79], [-0.831, 5.066, 20.781], [-0.163, 0.386, 20.784], [-5.512, 5.737, 20.784], [-2.836, 3.061, 20.772], [-5.844, 8.078, 22.242], [-3.169, 5.398, 22.236], [-0.501, 2.726, 22.223], [-3.844, 10.083, 22.244], [-1.16, 7.399, 22.236], [1.506, 4.736, 22.237]]}}, {"contact_face": "(001)", "contact_strains_percent": [0.5, -3.4], "area_angstrom2": 96.5, "formula": "As48Ga48Pd74Ta27", "electron_barrier_eV": 0.57, "hole_barrier_eV": 0.66, "interface_energy_J_per_m2": 0.79, "depth_of_the_deepest_atom_whose_bonding_differs_from_the_bulks_angstrom": 4.2, "k_mesh": [4, 2, 1], "largest_force_eV_per_angstrom": 0.067, "relaxation_settled": true, "thickest_mixed_layer_angstrom": 0.6, "contact_atoms": 101, "contact_atoms_over_3.6_angstrom_from_the_semiconductors": 64, "structure_from_the_learned_potential": {"lattice_angstrom": [[8.019, 0.0, 0.0], [0.0, 12.029, 0.0], [2.327, -1.364, 38.101]], "species": ["Ta", "Ta", "Ta", "Ta", "Ta", "Ta", "Ta", "Ta", "Ta", "Pd", "Pd", "Pd", "Pd", "Pd", "Pd", "Pd", "Pd", "Pd", "Pd", "Pd", "Pd", "Pd", "Pd", "Pd", "Pd", "Pd", "Pd", "Ga", "Ga", "Ga", "Ga", "Ga", "Ga", "Pd", "As", "As", "As", "As", "As", "As", "Ga", "Ga", "Ga", "Ga", "Ga", "Ga", "As", "As", "As", "As", "As", "As", "Ga", "Ga", "Ga", "Ga", "Ga", "Ga", "As", "As", "As", "As", "As", "As", "Ga", "Ga", "Ga", "Ga", "Ga", "Ga", "As", "As", "As", "As", "As", "As", "Ga", "Ga", "Ga", "Ga", "Ga", "Ga", "As", "As", "As", "As", "As", "As", "Ga", "Ga", "Ga", "Ga", "Ga", "Ga", "As", "As", "As", "As", "As", "As", "Ga", "Ga", "Ga", "Ga", "Ga", "Ga", "As", "As", "As", "As", "As", "As", "Ga", "Ga", "Ga", "Ga", "Ga", "Ga", "Pd", "As", "As", "As", "As", "As", "As", "Pd", "Pd", "Pd", "Pd", "Pd", "Pd", "Pd", "Pd", "Pd", "Pd", "Pd", "Pd", "Pd", "Pd", "Pd", "Pd", "Pd", "Pd", "Ta", "Ta", "Ta", "Ta", "Ta", "Ta", "Ta", "Ta", "Ta", "Pd", "Pd", "Pd", "Pd", "Pd", "Pd", "Pd", "Pd", "Pd", "Pd", "Pd", "Pd", "Pd", "Pd", "Pd", "Pd", "Pd", "Pd", "Ta", "Ta", "Ta", "Ta", "Ta", "Ta", "Ta", "Ta", "Ta", "Pd", "Pd", "Pd", "Pd", "Pd", "Pd", "Pd", "Pd", "Pd", "Pd", "Pd", "Pd", "Pd", "Pd", "Pd", "Pd", "Pd", "Pd"], "cartesian_positions_angstrom": [[2.342, 10.115, -14.117], [1.432, 0.756, -14.087], [3.24, 7.437, -14.064], [0.553, 3.481, -14.044], [4.139, 4.736, -14.04], [5.916, 11.466, -14.022], [7.707, 6.147, -14.005], [5.005, 2.07, -13.993], [6.803, 8.782, -13.977], [2.728, 2.736, -12.691], [4.496, 9.438, -12.683], [1.948, 5.464, -12.682], [7.312, 1.48, -12.668], [5.425, 6.75, -12.656], [0.199, 10.788, -12.646], [6.365, 4.118, -12.64], [3.55, 0.052, -12.624], [1.105, 8.181, -12.611], [5.906, 11.522, -11.344], [7.751, 6.152, -11.248], [5.017, 2.162, -11.209], [6.756, 8.708, -11.159], [4.049, 4.7, -11.122], [0.64, 3.536, -11.1], [3.337, 7.498, -11.046], [1.328, 0.681, -10.927], [2.066, 9.878, -10.225], [4.577, 9.673, -10.165], [2.8, 2.454, -10.097], [7.783, 10.634, -10.037], [7.198, 1.849, -10.055], [5.593, 6.251, -10.024], [1.901, 5.761, -10.041], [3.948, 0.11, -9.594], [5.952, 3.988, -8.798], [2.0, 7.961, -8.69], [6.266, 0.082, -8.593], [1.776, 11.789, -8.619], [5.938, 8.159, -8.554], [1.998, 3.995, -8.386], [0.001, 8.01, -7.196], [7.861, 4.046, -7.17], [3.917, 7.982, -7.109], [4.118, 4.007, -7.109], [4.006, 12.003, -7.103], [0.024, 0.005, -6.879], [4.016, 1.987, -5.702], [4.022, 5.999, -5.675], [4.005, 10.004, -5.701], [8.012, 2.081, -5.66], [8.005, 6.03, -5.716], [8.025, 9.956, -5.66], [6.015, 10.024, -4.253], [6.015, 2.005, -4.253], [6.015, 6.015, -4.253], [2.005, 10.024, -4.253], [2.005, 2.005, -4.253], [2.005, 6.015, -4.253], [6.015, 0.0, -2.835], [6.015, 4.01, -2.835], [6.015, 8.019, -2.835], [2.005, 12.029, -2.835], [2.005, 4.01, -2.835], [2.005, 8.019, -2.835], [0.0, 8.019, -1.418], [0.0, 0.0, -1.418], [0.0, 4.01, -1.418], [4.01, 8.019, -1.418], [4.01, 0.0, -1.418], [4.01, 4.01, -1.418], [0.0, 10.024, 0.0], [0.0, 2.005, 0.0], [0.0, 6.015, 0.0], [4.01, 10.024, 0.0], [4.01, 2.005, 0.0], [4.01, 6.015, 0.0], [2.005, 6.015, 1.418], [2.005, 10.024, 1.418], [2.005, 2.005, 1.418], [6.015, 6.015, 1.418], [6.015, 10.024, 1.418], [6.015, 2.005, 1.418], [2.005, 8.019, 2.835], [2.005, 12.029, 2.835], [2.005, 4.01, 2.835], [6.015, 8.019, 2.835], [6.015, 12.029, 2.835], [6.015, 4.01, 2.835], [4.01, 4.01, 4.253], [4.01, 8.019, 4.253], [4.01, 0.0, 4.253], [8.019, 4.01, 4.253], [8.019, 8.019, 4.253], [8.019, 0.0, 4.253], [4.03, 6.027, 5.683], [3.98, 10.011, 5.679], [4.011, 2.0, 5.673], [8.012, 6.02, 5.685], [7.999, 10.02, 5.687], [8.053, 2.007, 5.664], [6.044, 2.06, 7.039], [2.015, 6.017, 7.072], [5.977, 9.952, 7.094], [1.982, 9.992, 7.114], [2.017, 2.009, 7.111], [6.021, 6.064, 7.136], [5.993, 12.032, 8.392], [1.857, 7.995, 8.517], [2.009, 12.022, 8.532], [2.134, 4.012, 8.509], [6.036, 4.027, 8.514], [5.944, 8.028, 8.669], [0.088, 4.038, 9.801], [7.809, 11.691, 9.934], [3.811, 8.05, 9.984], [4.17, 0.101, 10.03], [4.094, 4.0, 10.065], [7.962, 8.133, 10.159], [1.861, 0.119, 11.086], [3.595, 6.037, 11.444], [4.928, 2.063, 11.467], [7.72, 5.793, 11.534], [0.724, 2.39, 11.584], [5.752, 10.586, 11.586], [2.505, 9.636, 11.62], [0.049, 9.962, 11.839], [7.181, 0.675, 12.316], [1.201, 7.482, 12.444], [1.877, 4.7, 12.557], [6.552, 3.491, 12.596], [4.664, 8.695, 12.659], [5.619, 6.126, 12.699], [2.877, 2.1, 12.724], [3.789, 11.433, 12.821], [1.4, 12.033, 14.081], [7.013, 8.162, 14.094], [3.305, 6.714, 14.097], [4.222, 4.088, 14.111], [5.164, 1.448, 14.114], [6.113, 10.781, 14.12], [2.349, 9.394, 14.131], [0.621, 2.709, 14.143], [7.822, 5.452, 14.15], [4.672, 8.759, 15.454], [2.878, 2.036, 15.477], [5.573, 6.12, 15.475], [3.777, 11.423, 15.493], [1.995, 4.7, 15.5], [6.452, 3.456, 15.507], [1.119, 7.401, 15.535], [7.322, 0.743, 15.549], [0.215, 10.085, 15.596], [1.556, 0.071, 16.924], [5.992, 10.758, 16.927], [2.462, 9.424, 16.925], [0.659, 2.738, 16.922], [5.11, 1.415, 16.916], [7.794, 5.419, 16.926], [4.225, 4.081, 16.911], [6.891, 8.087, 16.926], [3.345, 6.747, 16.905], [7.339, 0.734, 18.366], [3.778, 11.436, 18.368], [0.217, 10.094, 18.37], [6.452, 3.41, 18.364], [2.888, 2.082, 18.362], [5.564, 6.079, 18.363], [2.001, 4.751, 18.362], [4.673, 8.751, 18.364], [1.112, 7.423, 18.363], [5.112, 1.405, 19.778], [1.548, 0.073, 19.78], [6.002, 10.76, 19.781], [4.225, 4.078, 19.777], [0.658, 2.742, 19.778], [3.335, 6.747, 19.773], [7.791, 5.413, 19.781], [2.443, 9.422, 19.779], [6.901, 8.085, 19.782], [7.342, 0.746, 21.194], [3.774, 11.426, 21.192], [0.216, 10.102, 21.187], [6.455, 3.416, 21.191], [2.89, 2.075, 21.189], [5.566, 6.088, 21.193], [2.0, 4.744, 21.193], [4.673, 8.756, 21.191], [1.111, 7.415, 21.191], [5.114, 1.403, 22.632], [1.543, 0.082, 22.638], [6.015, 10.766, 22.639], [4.232, 4.083, 22.633], [0.661, 2.747, 22.64], [3.327, 6.751, 22.64], [7.8, 5.416, 22.649], [2.425, 9.417, 22.633], [6.922, 8.095, 22.634]]}, "structure_relaxed_in_r2scan": {"lattice_angstrom": [[8.019, 0.0, 0.0], [0.0, 12.029, 0.0], [2.347, -1.362, 38.095]], "species": ["Ta", "Ta", "Ta", "Ta", "Ta", "Ta", "Ta", "Ta", "Ta", "Pd", "Pd", "Pd", "Pd", "Pd", "Pd", "Pd", "Pd", "Pd", "Pd", "Pd", "Pd", "Pd", "Pd", "Pd", "Pd", "Pd", "Pd", "Ga", "Ga", "Ga", "Ga", "Ga", "Ga", "Pd", "As", "As", "As", "As", "As", "As", "Ga", "Ga", "Ga", "Ga", "Ga", "Ga", "As", "As", "As", "As", "As", "As", "Ga", "Ga", "Ga", "Ga", "Ga", "Ga", "As", "As", "As", "As", "As", "As", "Ga", "Ga", "Ga", "Ga", "Ga", "Ga", "As", "As", "As", "As", "As", "As", "Ga", "Ga", "Ga", "Ga", "Ga", "Ga", "As", "As", "As", "As", "As", "As", "Ga", "Ga", "Ga", "Ga", "Ga", "Ga", "As", "As", "As", "As", "As", "As", "Ga", "Ga", "Ga", "Ga", "Ga", "Ga", "As", "As", "As", "As", "As", "As", "Ga", "Ga", "Ga", "Ga", "Ga", "Ga", "Pd", "As", "As", "As", "As", "As", "As", "Pd", "Pd", "Pd", "Pd", "Pd", "Pd", "Pd", "Pd", "Pd", "Pd", "Pd", "Pd", "Pd", "Pd", "Pd", "Pd", "Pd", "Pd", "Ta", "Ta", "Ta", "Ta", "Ta", "Ta", "Ta", "Ta", "Ta", "Pd", "Pd", "Pd", "Pd", "Pd", "Pd", "Pd", "Pd", "Pd", "Pd", "Pd", "Pd", "Pd", "Pd", "Pd", "Pd", "Pd", "Pd", "Ta", "Ta", "Ta", "Ta", "Ta", "Ta", "Ta", "Ta", "Ta", "Pd", "Pd", "Pd", "Pd", "Pd", "Pd", "Pd", "Pd", "Pd", "Pd", "Pd", "Pd", "Pd", "Pd", "Pd", "Pd", "Pd", "Pd"], "cartesian_positions_angstrom": [[2.333, 10.101, -14.156], [1.409, 0.752, -14.102], [3.235, 7.428, -14.078], [0.54, 3.5, -14.044], [4.123, 4.725, -14.043], [5.9, 11.472, -14.02], [7.696, 6.161, -13.992], [4.973, 2.071, -13.982], [6.782, 8.781, -13.964], [2.686, 2.702, -12.687], [4.453, 9.433, -12.68], [1.942, 5.488, -12.672], [7.3, 1.529, -12.668], [5.41, 6.72, -12.635], [0.218, 10.78, -12.66], [6.351, 4.126, -12.641], [3.491, 0.01, -12.622], [1.139, 8.202, -12.606], [5.898, 11.53, -11.397], [7.757, 6.18, -11.253], [4.965, 2.122, -11.274], [6.757, 8.713, -11.209], [4.026, 4.672, -11.145], [0.603, 3.562, -11.121], [3.344, 7.481, -11.014], [1.284, 0.698, -10.941], [2.074, 9.866, -10.278], [4.598, 9.696, -10.18], [2.767, 2.436, -10.108], [7.791, 10.645, -10.076], [7.121, 1.879, -10.071], [5.615, 6.214, -10.05], [1.889, 5.731, -10.047], [3.965, 0.101, -9.58], [6.04, 3.997, -8.756], [1.972, 7.962, -8.702], [6.283, 0.081, -8.583], [1.773, 11.802, -8.643], [5.908, 8.136, -8.558], [2.074, 3.99, -8.359], [-0.021, 8.007, -7.203], [7.928, 4.045, -7.145], [3.899, 8.001, -7.122], [4.175, 4.014, -7.098], [4.01, 12.024, -7.111], [0.035, -0.011, -6.894], [4.02, 1.999, -5.683], [4.024, 6.015, -5.669], [3.999, 10.018, -5.696], [8.022, 2.064, -5.651], [8.014, 6.034, -5.697], [8.023, 9.951, -5.652], [6.015, 10.024, -4.253], [6.015, 2.005, -4.253], [6.015, 6.015, -4.253], [2.005, 10.024, -4.253], [2.005, 2.005, -4.253], [2.005, 6.015, -4.253], [6.015, 0.0, -2.835], [6.015, 4.01, -2.835], [6.015, 8.019, -2.835], [2.005, 12.029, -2.835], [2.005, 4.01, -2.835], [2.005, 8.019, -2.835], [0.0, 8.019, -1.418], [0.0, 0.0, -1.418], [0.0, 4.01, -1.418], [4.01, 8.019, -1.418], [4.01, 0.0, -1.418], [4.01, 4.01, -1.418], [0.0, 10.024, 0.0], [0.0, 2.005, 0.0], [0.0, 6.015, 0.0], [4.01, 10.024, 0.0], [4.01, 2.005, 0.0], [4.01, 6.015, 0.0], [2.005, 6.015, 1.418], [2.005, 10.024, 1.418], [2.005, 2.005, 1.418], [6.015, 6.015, 1.418], [6.015, 10.024, 1.418], [6.015, 2.005, 1.418], [2.005, 8.019, 2.835], [2.005, 12.029, 2.835], [2.005, 4.01, 2.835], [6.015, 8.019, 2.835], [6.015, 12.029, 2.835], [6.015, 4.01, 2.835], [4.01, 4.01, 4.253], [4.01, 8.019, 4.253], [4.01, 0.0, 4.253], [8.019, 4.01, 4.253], [8.019, 8.019, 4.253], [8.019, 0.0, 4.253], [4.024, 6.022, 5.682], [3.971, 10.009, 5.671], [4.004, 2.005, 5.671], [8.003, 6.013, 5.684], [7.992, 10.018, 5.673], [8.042, 2.014, 5.666], [6.03, 2.054, 7.054], [2.007, 6.006, 7.079], [5.971, 9.95, 7.081], [1.968, 9.986, 7.108], [2.008, 2.012, 7.118], [6.01, 6.049, 7.149], [5.983, 12.017, 8.393], [1.822, 7.988, 8.507], [1.993, 12.017, 8.492], [2.147, 4.016, 8.529], [6.019, 4.014, 8.541], [5.921, 8.03, 8.649], [0.091, 4.03, 9.834], [7.838, 11.677, 9.902], [3.781, 8.057, 9.97], [4.181, 0.082, 10.043], [4.093, 4.019, 10.174], [7.92, 8.131, 10.167], [1.886, 0.154, 11.055], [3.561, 6.117, 11.482], [4.962, 2.01, 11.481], [7.715, 5.815, 11.513], [0.716, 2.39, 11.615], [5.806, 10.524, 11.598], [2.546, 9.662, 11.633], [0.12, 9.975, 11.814], [7.182, 0.653, 12.299], [1.224, 7.476, 12.427], [1.872, 4.692, 12.557], [6.545, 3.505, 12.611], [4.678, 8.672, 12.694], [5.623, 6.116, 12.698], [2.89, 2.125, 12.728], [3.799, 11.488, 12.832], [1.369, 12.021, 14.052], [7.045, 8.17, 14.078], [3.308, 6.694, 14.084], [4.222, 4.092, 14.123], [5.2, 1.481, 14.089], [6.118, 10.753, 14.1], [2.359, 9.414, 14.108], [0.623, 2.684, 14.135], [7.831, 5.492, 14.13], [4.682, 8.745, 15.458], [2.903, 2.049, 15.474], [5.573, 6.122, 15.485], [3.773, 11.446, 15.489], [2.006, 4.688, 15.51], [6.457, 3.479, 15.52], [1.135, 7.42, 15.546], [7.323, 0.737, 15.573], [0.223, 10.093, 15.6], [1.561, 0.073, 16.906], [5.983, 10.753, 16.904], [2.478, 9.437, 16.905], [0.659, 2.736, 16.91], [5.117, 1.42, 16.897], [7.806, 5.431, 16.912], [4.23, 4.084, 16.921], [6.902, 8.091, 16.914], [3.342, 6.741, 16.889], [7.338, 0.734, 18.365], [3.783, 11.436, 18.377], [0.221, 10.098, 18.36], [6.46, 3.415, 18.371], [2.892, 2.081, 18.371], [5.567, 6.084, 18.374], [2.0, 4.746, 18.368], [4.674, 8.748, 18.369], [1.123, 7.428, 18.361], [5.111, 1.412, 19.782], [1.551, 0.078, 19.777], [6.007, 10.766, 19.779], [4.233, 4.082, 19.778], [0.661, 2.747, 19.785], [3.338, 6.745, 19.774], [7.798, 5.416, 19.786], [2.448, 9.423, 19.779], [6.911, 8.089, 19.771], [7.344, 0.747, 21.182], [3.773, 11.427, 21.186], [0.22, 10.102, 21.17], [6.456, 3.414, 21.192], [2.89, 2.076, 21.188], [5.575, 6.093, 21.193], [2.005, 4.744, 21.188], [4.678, 8.754, 21.181], [1.111, 7.415, 21.176], [5.108, 1.401, 22.638], [1.537, 0.085, 22.647], [6.019, 10.761, 22.638], [4.234, 4.092, 22.638], [0.667, 2.747, 22.644], [3.324, 6.753, 22.64], [7.811, 5.408, 22.663], [2.427, 9.416, 22.638], [6.934, 8.092, 22.636]]}}], "notes_on_the_results": {"notes": ["in cell 1 the two interfaces together are rich in the semiconductor's anions, as the search could choose among a face's endings and add atoms; a real contact with fewer to draw on could have another barrier", "in 1 of its 4 cells the two crystals have mixed, so the interface isn't abrupt: the barrier there is that of the mixed layer found, and not of the contact's own crystal and face, and the interface energy includes the heat of that reaction, as far as this thin cell and short search let it go", "the search could add or remove atoms at the chemical potentials given, as if from a reservoir, and the interface energy includes what that gained; had the two crystals been their only source, with pure elements left over, the same cells would give 1.33 J/m², or less if those elements reacted in turn", "the calculated gap is 0.2 to 0.4 eV narrower than the measured one"]}, "run_times": ["structure search with the learned potential PET-MAD, 6 runs (93 to 197 atoms): 728 to 1,202 s each on 16 vCPUs (AMD EPYC).", "r²SCAN relaxation in our DFT code, 3 runs (93 to 154 atoms): 129 to 314 s each on 16 vCPUs (AMD EPYC).", "r²SCAN single point in our DFT code (93 atoms): 409 s on 16 vCPUs (AMD EPYC).", "r²SCAN single point in our DFT code, 2 runs (154 to 197 atoms): 169 to 304 s each on 60 vCPUs (AMD EPYC, Intel Xeon).", "r²SCAN single point in our DFT code (130 atoms): 211 s on 16 vCPUs (AMD EPYC).", "r²SCAN relaxation in our DFT code (197 atoms): 203 s on 60 vCPUs (AMD EPYC)."]}